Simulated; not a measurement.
{"formula": "CsRbIn2Br8", "space_group": "I-4", "property": "effective masses", "method": {"name": "r²SCAN+rVV10 without spin–orbit coupling or phonons, as the bare bands' conductivity masses, averaged over each edge's carriers at 300 K", "program": "The DFT code and BoltzTraP2 26.3.1", "known_error": "We have no test on bands as narrow as its holes', whose masses depend strongly on the functional, and whose real carriers often hop as small polarons, while in our tests the electrons' masses of 12 semiconductors were 8% off HSE06's."}, "notes": ["A carrier's mass is the harmonic mean over directions.", "The distance to the next band is the least at one k-point, among the states within 0.1 eV of the edge.", "Spin–orbit coupling on its heavy atoms can change the masses markedly.", "Spin–orbit coupling splits a degenerate valence top, and can make the holes' density-of-states mass lighter.", "The remaining notes are on the crystal's structure and ground state.", "The gap of a halide in r²SCAN+rVV10 is typically 25 to 35% too narrow, by our tests."], "values": {"electron_mass_mₑ": 0.55, "electron_masses_by_direction_mₑ": {"in the ab plane": 0.52, "along c": 0.61}, "electron_density_of_states_mass_mₑ": 0.52, "effective_density_of_conduction_states_at_300_K_per_cm3": 9.5e+18, "conduction_bottom_at": "Γ", "distance_to_the_next_conduction_band_eV": 0.82, "hole_mass_mₑ": 4.9, "hole_masses_by_direction_mₑ": {"in the ab plane": 3.4, "along c": 40}, "hole_density_of_states_mass_mₑ": 8.1, "effective_density_of_valence_states_at_300_K_per_cm3": 5.8e+20, "valence_top_at": "Γ", "distance_to_the_next_valence_band_eV": 0.0}, "structure": {"cell": {"a": 7.43, "c": 16.651}, "sites": [["Cs", "2a", 0, 0, 0], ["Rb", "2c", 0, 0.5, 0.25], ["In", "2b", 0, 0, 0.5], ["In", "2d", 0, 0.5, 0.75], ["Br", "8g", 0.1468, 0.2379, 0.4136], ["Br", "8g", 0.1583, 0.7366, 0.8328]], "relaxed_in": "r²SCAN+rVV10", "starting_structure": "a calculated one from the Alexandria database"}, "ground_state": {"method": "r²SCAN+rVV10", "program": "dft", "energy_above_hull_meV_per_atom": 37, "magnetic_order": "none"}, "notes_on_the_results": {"notes": ["Two bands meet at the valence top, to within 5 meV."]}, "run_times": {"this_property": ["r²SCAN+rVV10 single point with band energies, 5 runs (12 atoms, 3×3×3 k-mesh): from 4 s (bands at 24 k-points) to 40 s (bands at 320 k-points) on 16 vCPUs, summing to 1.8 min.", "BoltzTraP2, band interpolation and Boltzmann transport (12 atoms, 8 bands, 231 irreducible k-points): 3 s on 4 vCPUs (Intel Xeon).", "Together these used 28 vCPU-minutes."]}}